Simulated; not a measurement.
{"formula": "MgCdTe2", "space_group": "Pm", "property": "band gap under pressure", "method": {"name": "r²SCAN+rVV10, from cells of slightly less and more volume with the shape and atoms relaxed, at 0 K", "program": "dft", "known_error": "In our tests of r²SCAN on nine mostly stiff crystals without moments, the gap's dE/d ln V was on average 1.0 eV from the measured one and its dE/dP 7 meV per GPa, though a soft crystal's error per GPa can be many times that."}, "notes": ["The slopes leave out spin–orbit coupling, which can change them.", "The remaining notes are on the crystal's structure and ground state.", "The gap in r²SCAN+rVV10 is typically 20 to 30% too narrow, by our tests.", "With spin–orbit coupling a gap in r²SCAN+rVV10 is usually too narrow, so it needn't be nearer the real one than the gap without."], "caution": "The crystal's structure or ground state is in some doubt; see the notes after the results.", "structure": {"cell": {"a": 7.862, "b": 4.66, "c": 7.87, "beta": 108.48}, "sites": [["Mg", "1a", 0, 0, 0], ["Mg", "1b", 0.2502, 0.5, 0.2663], ["Cd", "1a", 0.5095, 0, 0.5082], ["Cd", "1b", 0.5025, 0.5, 0.003], ["Te", "1a", 0.1188, 0, 0.3823], ["Te", "1a", 0.6288, 0, 0.8831], ["Te", "1b", 0.1217, 0.5, 0.8805], ["Te", "1b", 0.6395, 0.5, 0.3842]], "relaxed_in": "r²SCAN+rVV10", "starting_structure": "a calculated one from the Alexandria database"}, "values": {"gap_slope_with_pressure_meV_per_GPa": 93.7, "gap_slope_with_log_volume_eV": -2.12, "least_direct_gap_slope_with_log_volume_eV": -2.12, "hydrostatic_bulk_modulus_GPa": 22.7}, "ground_state": {"method": "r²SCAN+rVV10", "program": "dft", "energy_above_hull_meV_per_atom": 71, "band_gap_eV": 1.72, "band_gap_with_spin_orbit_eV": 1.49, "magnetic_order": "none"}, "notes_on_the_results": {"notes": ["With 2% less and more volume (steps of 0.02 in ln V), and the shape and atoms relaxed, the pressure changes by +0.47 and −0.44 GPa, which is a bulk modulus of 22.7 GPa. Each 1% of volume changes a by 0.46%, b by 0.12% and c by 0.46%, and the angles too.", "The r²SCAN+rVV10 gap changes by +41 meV when squeezed and by −44 meV when stretched, so dE/d ln V is −2.12 eV and dE/dP is 93.7 meV per GPa.", "The gap stays direct, so the least direct gap has nearly the same slope.", "The remaining notes are on the crystal's structure and ground state.", "Another structure of this formula, one from the Materials Project in space group R3m, lies 68 meV per atom below the crystal."]}, "run_times": {"this_property": ["r²SCAN+rVV10 relaxation in a fixed cell, 7 runs (8 atoms, 128 k-points): from 8 s (1 step) to 28 s (4 steps) on 16 vCPUs, summing to 2.5 min.", "r²SCAN+rVV10 single point with band energies, 3 runs (8 atoms, 32 k-points): from 26 s (bands at 46 k-points) to 29 s (bands at 59 k-points) on 4 vCPUs (AMD EPYC), summing to 82 s.", "Together these used 45 vCPU-minutes."]}}